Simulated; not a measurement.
{"formula": "CsCu2AtCl2", "space_group": "P2_1/m", "property": "band gap", "method": {"name": "HSE06, without phonons or spin–orbit coupling, but for the values that name the coupling", "program": "dft", "known_error": "We have no test against measurement on compounds of At, and in our tests on ten ionic halides to which it gave 4 to 6 eV, HSE06 was 1.1 to 2.6 eV narrower than the measured band gap."}, "notes": ["The change that spin–orbit coupling makes to the gap is from HSE06 made self-consistent with it.", "The remaining notes are on the crystal's structure and ground state.", "Nearly all the compounds of At from which the hull is built are copies of like elements' compounds, so a missing competing phase is likelier than usual.", "Spin–orbit coupling, left out unless a result names it, is strong in At. In our r²SCAN tests it raised four astatides' formation energies by 0.2 eV per At atom, lowered KAtF₄'s by as much, and narrowed the astatides' gaps by up to 0.9 eV."], "values": {"band_gap_eV": 3.03, "gap_type": "direct", "valence_top_at": "Γ", "conduction_bottom_at": "Γ", "least_direct_gap_eV": 3.03, "band_gap_with_spin_orbit_eV": 2.65, "least_direct_gap_with_spin_orbit_eV": 2.65}, "structure": {"cell": {"a": 7.365, "b": 5.473, "c": 8.98, "beta": 111.35}, "sites": [["Cs", "2e", 0.1748, 0.25, 0.3802], ["Cu", "4f", 0.3903, 0.5072, 0.8571], ["At", "2e", 0.7302, 0.25, 0.924], ["Cl", "2e", 0.1173, 0.25, 0.7431], ["Cl", "2e", 0.6382, 0.25, 0.3676]], "relaxed_in": "r²SCAN+rVV10", "starting_structure": "a guess, made by putting other elements into another crystal's structure, with its cell estimated from like compounds, by learned potentials and a fit to DFT's volumes"}, "ground_state": {"method": "r²SCAN+rVV10", "program": "dft", "energy_above_hull_meV_per_atom": 0, "band_gap_eV": 2.02, "band_gap_with_spin_orbit_eV": 1.78, "magnetic_order": "none"}, "run_times": {"this_property": ["HSE06 single point with band energies (12 atoms, 45 k-points, bands at 7 k-points): 72 s on 16 vCPUs (Intel Xeon).", "HSE06 single point (12 atoms, 12 k-points): 20 s on 16 vCPUs (Intel Xeon).", "HSE06+SOC single point (12 atoms, 12 k-points): 5.5 min on 16 vCPUs (Intel Xeon).", "Together these used 1.9 vCPU-hours."]}}